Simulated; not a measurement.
{"formula": "ZrGa3", "space_group": "I4/mmm", "property": "orbital make-up of the electronic states", "method": {"name": "r²SCAN, with Löwdin's projections of the states", "program": "our DFT code", "known_error": "In our tests on 61 crystals, our DFT code and VASP agreed within 0.05 eV on a centre and 1 point on a share nine times in ten, but another choice of orbitals often changes a share by 10 to 60% of itself, and typically moves a centre by 0.1 eV, or by 0.3 for an early metal's d and 0.7 for a metal's p."}, "notes": ["Our DFT code projects the states on free atoms' orbitals, made orthogonal by Löwdin's method, and our own script averages over energy, so counts and shares are approximate.", "A shell's centre is the mean energy of the middle 80% of its filled states, over all its element's atoms, and its marks are the means around their 10% and 90% points. Its count includes its share of the bonds, so a formally empty shell has one too.", "Energies are from the Fermi level, and states are counted down to −17 eV. A shell may have gaps between its marks, so its centre is a mean and needn't be a level. Weight in a distant band can pull a mark far out, and the centre too.", "Densities of states are of both spins, and are converged to about 5%, except beside narrow peaks and in dips. Those at the Fermi level are averaged over about 0.1 eV, so beside a steep edge they take in its tail.", "The rest of the states lies in shells that aren't named, such as most elements' outer s, or in no orbital, as between the atoms. Most metals' empty p shells aren't projected on, so their neighbours' counts and shares take in part of that weight."], "caution": "The crystal's structure or ground state is in some doubt; see the notes after the results.", "structure": {"cell": {"a": 3.883, "c": 9.12}, "sites": [["Zr", "2a", 0, 0, 0], ["Ga", "2b", 0, 0, 0.5], ["Ga", "4d", 0, 0.5, 0.25]], "relaxed_in": "r²SCAN", "starting_structure": "a calculated one from the Materials Project"}, "values": {"filled_shells": {"Zr 4d": {"electrons_per_atom": 3.3, "centre_eV": -2.08, "lower_mark_eV": -6.1, "upper_mark_eV": -0.4}, "Ga 4s": {"electrons_per_atom": 1.1, "centre_eV": -6.14, "lower_mark_eV": -9.6, "upper_mark_eV": -2.4}, "Ga 4p": {"electrons_per_atom": 2.0, "centre_eV": -3.41, "lower_mark_eV": -8.3, "upper_mark_eV": -0.8}}, "states_at_the_fermi_level_per_eV_per_atom": 0.26, "mean_states_per_eV_per_atom_in_ranges_from_the_fermi_level": {"−1.5 to 0 eV": 0.56, "−0.3 to 0 eV": 0.3, "0 to 0.3 eV": 0.23, "0 to 1.5 eV": 0.24}, "shares_at_the_fermi_level_percent": {"Zr 4d": 57, "Ga 4p": 36, "Ga 4s": 4, "the rest": 2}, "states_at_the_fermi_level_per_eV_per_atom_of_its_element": {"Zr 4d": 0.59, "Ga 4s": 0.015, "Ga 4p": 0.12}}, "ground_state": {"method": "r²SCAN", "program": "our DFT code", "energy_above_hull_meV_per_atom": 12, "magnetic_order": "none"}, "notes_on_the_results": {"notes": ["Within 1.5 eV of the Fermi level the density of states, per eV and atom and averaged over about 0.1 eV, is highest (0.85) at −1.40 eV. It stays above half of that from −2.12 to −0.38 eV. Within 1.5 eV of the Fermi level it is lowest (0.16) at +1.05 eV.", "The remaining notes are on the crystal's structure and ground state.", "The crystal lies 12 meV per atom above another structure of this formula, one from the Materials Project in space group I4/mmm too but with its atoms arranged differently."]}, "run_times": {"this_property": ["Our DFT code, r²SCAN single point with density of states (4 atoms, 10×10×10 k-mesh, 18×18×18 k-mesh for the density of states): 14 s on 4 vCPUs (AMD EPYC)."]}}